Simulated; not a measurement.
{"material": "amorphous As₄₀In₉Se₅₁", "family": "selector and phase-change alloys", "design": {"base": "Se", "second": "In", "second_percent": 9, "third": "As", "third_percent": 40, "fourth": null, "fourth_percent": 0}, "nominal_atomic_percent": {"As": 40.0, "In": 9.0, "Se": 51.0}, "method": "One cell of this glass, which learned potentials quenched from the melt and DFT then relaxed. One cell's values scatter about the glass's. The melts were cooled under a load, which was chosen to bring six trial glasses near their measured densities. So fast a quench leaves more disorder than a real glass has, and the composition may really crystallise or unmix. VASP then calculated the cells in r²SCAN+rVV10 at one k-point, without spin. A learned potential proposes how the ions follow a strain or a field, and directions in which it slides are pinned. That can leave one cell's modulus a fifth too high. The moduli are Voigt's averages, an upper bound. Neighbours are counted within 0.4 Å of the sum of their covalent radii but not across four-membered rings, and their means are over the atoms. The mean bond length averages each kind of bond's median. The formation energy is from the elements' crystals and molecules, with no correction. The electrons' responses are plain r²SCAN's. The spectrum is of independent electrons on a finer mesh, with the empty bands raised by HSE06's shift. Tauc's line is fitted where α is 100,000 to 400,000 per cm. The index is at 1550 nm, from that spectrum alone. The index leaves out the defects' absorption, below the Tauc gap or under 0.25 eV in r²SCAN. A nearly gapless cell's index can be a fifth from the others'.", "check_against_measurements": {"summary": "Against measurements on chalcogenide films and glasses, this method's mean error, and its root-mean-square error in a change, were: density 3% low and 4% (32 cases, and 1 with no value); Young's modulus 14% low and 20% (32 cases); index 7% high and 11% (18 cases); dielectric constant κ 4% high and 24% (8 cases, and 2 with no value); Tauc gap 22% low and 29% (27 cases). Over amorphous materials of all sorts, they were 1% high and 2% for 50 bond lengths, and 1% high and 13% for 53 coordination numbers. Between like materials the Tauc gap did no better than predicting no change. There were too few cases to judge dielectric constant κ. No formation energy or thermal conductivity was compared.", "properties": {"density": {"bar": "met", "least_change_taken_as_resolved": "10%"}, "Young's modulus": {"bar": "missed, with an error in a change of 20%, against a bar of 13% and 44% for predicting no change", "least_change_taken_as_resolved": "22%"}, "refractive index": {"bar": "missed, with an error in a change of 11%, against a bar of 3.5% and 22% for predicting no change", "least_change_taken_as_resolved": "13%"}, "mean bond length": {"bar": "missed, with an error in a change of 2.7% among films, against a bar of 2% and 22% for predicting no change", "least_change_taken_as_resolved": "4%"}, "mean coordination number": {"bar": "missed, with an error in a change of 13% (15% among films), against a bar of 10% and 69% for predicting no change", "least_change_taken_as_resolved": "17%"}}, "failed": {"Tauc gap, between like materials": "an error in a change of 29%, against a bar of 9% and 24% for predicting no change"}}, "atoms_in_the_cell": {"As": 39, "In": 9, "Se": 50}, "density_g_per_cm3": 4.82, "youngs_modulus_gpa": 19.763, "mean_coordination": 2.694, "mean_bond_length_angstrom": 2.499, "formation_energy_ev_per_atom": -0.146, "static_dielectric_constant": 13.253, "refractive_index": 3.039, "tauc_gap_ev": 1.394, "bulk_modulus_gpa": 16.477, "shear_modulus_gpa": 7.601, "electronic_dielectric_constant": 8.644, "hse06_gap_between_levels_at_gamma_ev": 1.664, "failures": [], "structure_from_the_learned_potential": {"cubic_cell_side_angstrom": 13.849, "positions_angstrom": {"As": [[3.028, 11.936, 10.216], [12.203, 7.983, 6.368], [10.552, 3.986, 4.437], [12.17, 13.065, 12.067], [6.411, 11.267, 8.886], [12.026, 10.151, 5.071], [2.579, 4.337, 3.146], [13.255, 5.976, 10.342], [2.306, 0.571, 3.453], [5.421, 6.497, 9.233], [0.189, 3.642, 3.164], [4.893, 10.101, 7.347], [5.402, 1.979, 0.919], [7.186, 4.021, 7.106], [1.332, 3.728, 9.894], [2.76, 7.951, 7.102], [1.273, 13.811, 10.342], [13.355, 0.293, 5.7], [10.606, 6.4, 3.842], [7.486, 11.906, 2.362], [8.555, 8.52, 10.14], [0.624, 9.46, 9.916], [8.034, 4.185, 1.168], [13.218, 2.767, 8.694], [11.771, 5.462, 12.269], [2.474, 2.99, 1.005], [4.811, 11.663, 5.441], [2.708, 4.496, 7.946], [4.071, 7.572, 3.56], [9.886, 11.096, 2.182], [13.048, 3.64, 13.412], [0.835, 12.573, 4.254], [0.626, 1.554, 1.904], [13.009, 6.967, 4.226], [4.454, 9.54, 2.035], [9.843, 0.087, 6.793], [11.214, 12.743, 8.53], [12.458, 4.824, 1.674], [5.539, 4.255, 3.978]], "In": [[9.752, 1.937, 9.892], [8.419, 0.595, 12.794], [8.3, 10.783, 6.304], [6.188, 3.227, 11.065], [7.542, 9.46, 13.219], [3.068, 8.998, 12.713], [11.198, 9.094, 12.817], [1.364, 11.82, 0.664], [4.392, 1.532, 6.511]], "Se": [[2.45, 6.478, 2.132], [7.725, 5.135, 3.366], [4.602, 5.291, 11.081], [1.119, 9.658, 7.544], [1.442, 4.509, 13.315], [9.485, 10.409, 11.321], [10.839, 0.076, 0.013], [12.345, 8.151, 9.898], [10.013, 6.962, 6.13], [10.87, 3.092, 2.223], [6.867, 12.873, 5.893], [12.22, 2.042, 10.743], [9.542, 8.983, 1.089], [6.662, 9.786, 3.137], [10.086, 2.398, 7.376], [3.406, 13.155, 1.793], [5.402, 5.355, 6.126], [13.247, 12.434, 2.367], [6.733, 8.742, 6.702], [6.131, 2.288, 8.444], [12.983, 9.112, 3.108], [3.488, 11.558, 12.514], [1.193, 6.104, 7.028], [5.681, 4.346, 0.479], [5.247, 8.147, 0.188], [8.668, 3.286, 11.852], [7.583, 5.52, 9.016], [0.573, 0.123, 12.702], [11.148, 13.725, 4.811], [6.939, 11.979, 0.039], [2.593, 8.918, 4.872], [2.278, 7.833, 10.533], [1.615, 9.202, 0.963], [13.029, 10.937, 12.85], [2.767, 1.815, 10.231], [8.541, 13.566, 10.317], [5.523, 1.078, 12.544], [13.404, 12.602, 7.549], [6.14, 2.022, 4.616], [7.847, 1.758, 1.53], [10.383, 10.591, 7.85], [12.057, 4.89, 8.559], [12.863, 3.67, 5.229], [6.231, 9.323, 10.44], [3.25, 13.055, 6.65], [2.174, 2.813, 6.353], [8.324, 7.121, 12.045], [12.812, 7.213, 13.506], [9.746, 9.808, 4.253], [5.172, 13.036, 9.877]]}}, "structure_relaxed_by_dft": {"cubic_cell_side_angstrom": 13.964, "positions_angstrom": {"As": [[3.093, 12.107, 10.227], [12.209, 7.91, 6.473], [10.71, 3.918, 4.372], [12.025, 12.99, 12.139], [6.511, 11.814, 8.731], [12.09, 10.138, 5.201], [2.551, 4.572, 3.222], [13.384, 6.096, 10.423], [2.31, 0.692, 3.538], [5.462, 6.467, 9.266], [0.195, 3.791, 3.074], [4.932, 10.207, 7.631], [5.574, 2.079, 0.835], [7.316, 4.095, 7.08], [1.365, 3.818, 10.0], [2.784, 7.949, 7.21], [1.236, 13.912, 10.376], [13.311, 0.3, 5.777], [10.796, 6.342, 3.729], [7.566, 11.922, 2.806], [8.432, 8.635, 10.17], [0.66, 9.579, 10.021], [8.223, 4.269, 1.196], [13.377, 2.873, 8.773], [12.007, 5.511, 12.417], [2.688, 3.182, 1.117], [4.812, 11.601, 5.57], [2.746, 4.416, 8.001], [4.103, 7.69, 3.6], [9.912, 11.119, 2.286], [13.359, 3.714, 13.485], [0.756, 12.822, 4.238], [0.812, 1.716, 1.851], [13.15, 6.96, 4.324], [4.543, 9.666, 2.101], [9.9, 0.133, 6.93], [11.356, 12.895, 8.634], [12.428, 4.823, 1.603], [5.672, 4.106, 3.967]], "In": [[9.987, 2.111, 9.921], [8.579, 0.889, 12.753], [8.51, 10.616, 6.458], [6.313, 3.209, 10.962], [7.328, 10.022, 13.567], [3.111, 9.255, 12.779], [11.042, 8.909, 12.818], [1.391, 12.051, 0.719], [4.486, 1.505, 6.493]], "Se": [[2.418, 6.691, 2.172], [7.798, 5.154, 3.428], [4.585, 5.126, 11.081], [1.1, 9.637, 7.618], [1.611, 4.657, 13.507], [8.504, 10.715, 11.366], [10.766, 13.926, 13.957], [12.487, 8.293, 10.046], [10.057, 6.846, 6.032], [11.012, 2.941, 2.18], [6.911, 12.768, 6.362], [12.443, 2.014, 10.81], [9.387, 9.124, 1.024], [6.692, 9.708, 3.292], [10.298, 2.468, 7.375], [3.403, 13.349, 1.877], [5.449, 5.28, 6.057], [13.306, 12.591, 2.334], [6.725, 8.787, 6.927], [6.311, 2.253, 8.388], [13.125, 9.128, 3.258], [3.698, 11.781, 12.502], [1.265, 6.078, 7.063], [5.911, 4.421, 0.393], [5.311, 8.338, 0.14], [8.79, 3.483, 11.838], [7.71, 5.583, 8.958], [0.406, 13.806, 12.72], [11.1, 13.771, 4.894], [6.748, 12.368, 0.63], [2.712, 9.075, 4.999], [2.295, 7.954, 10.666], [1.622, 9.466, 0.896], [12.734, 10.867, 12.958], [2.68, 1.838, 10.539], [8.726, 13.861, 10.303], [5.727, 1.102, 12.557], [13.451, 12.569, 7.48], [6.345, 1.902, 4.67], [8.005, 1.852, 1.472], [10.49, 10.669, 8.156], [12.131, 4.974, 8.685], [13.002, 3.542, 5.135], [6.036, 8.459, 10.539], [3.282, 13.146, 6.58], [2.18, 2.669, 6.477], [9.281, 7.171, 11.875], [12.968, 7.294, 13.689], [9.835, 9.717, 4.321], [5.094, 13.42, 9.745]]}}, "run_times": ["melt and quench on a learned NEP in LAMMPS, and an anneal on PET-MAD-S 1.6, 6 runs (98 to 102 atoms): 698 to 761 s each on 4 vCPUs (Intel Xeon).", "r²SCAN+rVV10 relaxation in VASP, 6 runs (98 to 102 atoms): 623 to 1,268 s each on 16 vCPUs (AMD EPYC, Intel Xeon).", "r²SCAN response to a field in VASP, 3 runs (98 to 102 atoms): 924 to 1,505 s each on 16 vCPUs (AMD EPYC, Intel Xeon).", "r²SCAN+rVV10 force constants in VASP, 3 runs (98 to 102 atoms): 378 to 443 s each on 16 vCPUs (AMD EPYC, Intel Xeon).", "r²SCAN+rVV10 elastic constants in VASP, 5 runs (98 to 102 atoms): 574 to 1,087 s each on 16 vCPUs (AMD EPYC, Intel Xeon).", "HSE06 levels in VASP, 4 runs (98 to 102 atoms): 116 to 168 s each on 16 vCPUs (AMD EPYC, Intel Xeon).", "r²SCAN optical spectrum in VASP, 4 runs (98 to 102 atoms): 387 to 651 s each on 16 vCPUs (AMD EPYC, Intel Xeon).", "r²SCAN response to a field in VASP, with no result: 57 s on 16 vCPUs (Intel Xeon).", "r²SCAN+rVV10 elastic constants in VASP, with no result: 1,040 s on 16 vCPUs (AMD EPYC)."]}